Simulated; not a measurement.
{"property": "adsorption energy", "adsorbate": "TiBr4", "adsorbate_name": "titanium tetrabromide", "adsorbate_formula": "Br4Ti", "surface": "bare Ir(111)", "series": ["Adsorption of compounds of Ti on bare Ir(111), changing the ligands", "Adsorption of TiBr4 on the close-packed faces of bare metals, changing the metal"], "definition": "The energy of the slab with one adsorbate, less those of the relaxed clean slab and the free adsorbate, so that a negative one means binding. It has no zero-point, thermal or spin–orbit term.", "method": "Plane-wave PAW DFT, with a dipole correction and Gaussian smearing of 0.2 eV, extrapolated to none. r²SCAN+rVV10 relaxed the slabs at a cutoff of 570 eV with a shifted 2×2 mesh, and their energies are single points with a shifted 3×3 mesh. rev-vdW-DF2 and vdW-DF2 each relaxed the lowest structure and its references again, with no search of its own (so a looser form may be lower in it) and with the slab scaled to its own lattice, at 510 eV (570 for vdW-DF2). The free adsorbate is in a box, at Γ with 0.01 eV of smearing. The DFT code's cutoffs are the middle of a smooth edge, and its single points have its search for lower electronic states. The slab's runs have no spin, and that with the adsorbate was tested for a magnetic state.", "slab": "The slab was cut from the bulk crystal, with 4 atomic layers. The lowest 2 are held at the bulk's places. Its cell has 64 Ir, and one adsorbate on one side, which is 0.98 per nm².", "search": "The learned potential PET-MAD with D3 and another learned potential proposed poses from 208 starts and 48 further moves. DFT took a few steps in 10 trials, and went on to relax 4. The search was for the whole molecule, and didn't look for its reactions, whose products may lie much lower. Starts were put in contact, so a barrier may lie between the gas and a structure here.", "known_errors": "Against 16 measured energies of NH₃ and small organic molecules on Cu, Ag, Au and Pt, r²SCAN+rVV10 failed our check. It missed them by 0.22 eV on average (31% of their mean), always binding too strongly, and changes between like cases by 0.22 eV (42%). The other methods' errors in the energies were 11% in rev-vdW-DF2, 34% in vdW-DF2 and 55% in RPBE (4 cases). None of those adsorbates had Br or Ti. Against the RPA on its own structures, on Cu, Ru, Mo and TiN, r²SCAN+rVV10 bound molecules more strongly by 0.42 eV on average (44%, in 38 cases), and atoms and radicals by 0.45 eV (12%, in 17). rev-vdW-DF2 did so by 21% and 13%. In 70 random cases, two searches that were at least as thorough as this one differed by over 0.05 eV in five (by up to 1.2 eV, or about 50%), and in a sixth only one of them found a minimum with the molecule whole. So a lower structure is missed in a few per cent or more. In 25 cases, 1.3 to 2 times the area moved the energy by 0.02 eV on average (1%), and 0.19 at most. On ten metallic faces two more held layers moved CO's and O's energies by 0.06 eV on average (2%), and by 0.13 at most. ", "adsorption_energy_eV": {"r²SCAN+rVV10": -2.87, "rev-vdW-DF2": -2.39, "vdW-DF2": -1.29}, "agreement": "The 3 functionals agree on the sign. They span 1.58 eV, or 55% of r²SCAN+rVV10's value.", "log10_of_the_desorption_rate_per_s": {"about": "Only an estimate, which takes the binding energy for the barrier. Its prefactor of 1e16 per second is assumed, and could be off by two or three powers of ten. Each 0.1 eV of error in the energy is about another, and r²SCAN+rVV10 mostly binds too strongly, so the true rate is probably higher, and may lie outside the range. A reaction may come first.", "150 °C": {"r²SCAN+rVV10": -18, "range_over_the_functionals": [-18, 1]}, "300 °C": {"r²SCAN+rVV10": -9, "range_over_the_functionals": [-9, 5]}}, "in_r²SCAN+rVV10": {"geometry": {"about": "A bond here is a distance within 0.4 Å of the sum of two covalent radii, or 0.3 Å with H.", "binding": "Its Ti is bonded to 4 Ir of the surface; 3 of its Br are each bonded to 1 Ir of the surface.", "bonds_to_the_surface": {"adsorbate Ti (which had bonds to 4 Br) to surface Ir": {"ang": [2.35, 2.98, 3.3, 3.33], "bond_index_ICOBI": [1.07, 0.17, 0.09, null]}, "adsorbate Br (which had bonds to 1 Ti) to surface Ir": {"ang": [2.53, 2.54, 2.54], "bond_index_ICOBI": [0.37, 0.37, 0.35]}}, "height_of_its_lowest_Ti_over_the_outermost_Ir_ang": 2.28, "its_most_changed_bonds_free_and_adsorbed_ang": {"Br–Ti": [[2.321, 2.597], [2.321, 2.596], [2.32, 2.593], [2.32, 2.378]]}, "largest_move_in_the_slab_but_for_H_ang": {"Ir": 0.11}, "shortest_distance_to_its_periodic_images_ang": 6.5}, "parts_of_the_energy_eV": {"straining_the_slab": 0.27, "straining_the_adsorbate": 2.98, "between_its_periodic_images_without_the_slab": -0.01, "joining_the_two_in_those_shapes": -6.11}, "rVV10's_term_within_the_whole_eV": -0.94, "bader_charges_e": {"net_on_the_adsorbate's_atoms": 0.02, "at_its_closest_bonds_before_and_after": {"adsorbate Br (which had bonds to 1 Ti)": [-0.47, -0.4], "adsorbate Ti (which had bonds to 4 Br)": [1.87, 1.73], "surface Ir": [-0.07, -0.39]}}, "dipole_of_the_free_adsorbate_debye": 0.0, "work_function_clean_and_covered_eV": [5.63, 5.47], "d_band_centre_of_the_clean_site_from_the_fermi_level_eV": {"Ir": -2.32}, "vibrations": {"about": "Harmonic and unscaled. The slab is fixed but for atoms bonded to the adsorbate (unless 6.5 or more times as heavy as their partner), so some modes are partly the slab's. The zero-point change is with all of it fixed. The adsorbed list has only modes with over 12% of their kinetic energy on the adsorbate. Modes against the surface are rough, and those under 100 cm⁻¹ aren't listed.", "free_per_cm": [396, 395, 395, 232], "adsorbed_per_cm": [330, 267, 222, 188, 182, 174, 161, 155, 122, 121, 111, 109, 105, 102], "change_of_zero_point_energy_on_adsorption_eV": 0.01}, "other_relaxed_structures": [{"binding": "Its Ti is bonded to 4 Ir of the surface; 4 of its Br are each bonded to 1 Ir of the surface.", "closest_bonds": ["adsorbate Ti (which had bonds to 4 Br) to surface Ir, 2.27 Å", "adsorbate Br (which had bonds to 1 Ti) to surface Ir, 2.54 Å"], "energy_from_the_same_zero_eV": -2.84}, {"binding": "Its Ti is bonded to 1 Ir of the surface; 4 of its Br are each bonded to 1 Ir of the surface.", "closest_bonds": ["adsorbate Ti (which had bonds to 4 Br) to surface Ir, 2.23 Å", "adsorbate Br (which had bonds to 1 Ti) to surface Ir, 2.62 Å"], "energy_from_the_same_zero_eV": -2.81}], "structure": {"about": "In Å, from the slab's nearest atom, with z along the outward normal.", "cell_ang": [[10.844, 0.0, 0.0], [-5.422, 9.391, 0.0], [0.0, 0.0, 28.0]], "adsorbate": ["Ti 0.42 0.68 2.21", "Br -1.65 2.22 2.50", "Br -0.52 -0.94 3.67", "Br 2.79 -0.33 2.51", "Br 1.71 2.92 2.49"], "nearest_atoms_of_the_slab": ["Ir 0.00 0.00 0.00", "Ir -1.36 2.41 -0.01", "Ir 2.78 0.02 0.00", "Ir 1.41 2.44 0.01", "Ir 2.76 4.77 -0.10", "Ir 4.12 -2.32 -0.10", "Ir -4.07 2.40 -0.09", "Ir -2.70 0.01 -0.09", "Ir 4.13 2.40 -0.10", "Ir 1.37 -2.33 -0.10", "Ir 0.02 4.78 -0.09", "Ir 5.47 0.04 -0.09", "Ir -2.69 4.76 -0.09"]}}, "as_the_other_functionals_relaxed_it": {"rev-vdW-DF2": {"lattice_longer_by_percent": 0.6, "bond_from_its_Ti_to_Ir_ang": 2.37}, "vdW-DF2": {"lattice_longer_by_percent": 4.0, "binding": "Its Ti is bonded to 2 Ir of the surface; 3 of its Br are each bonded to 1 Ir of the surface.", "bond_from_its_Ti_to_Ir_ang": 2.38}}, "orbital_levels_from_the_vacuum_eV": {"about": "An empty level within 1.2 eV of the vacuum is left out.", "r²SCAN+rVV10": {"free_adsorbate": {"highest_filled": -7.85, "lowest_empty": -4.44}}}, "runs_below": "They are those on the slab with its adsorbate, and any that ran out of memory. The references' had like inputs, and are left out with their warnings. The first steps were stopped after six on purpose, which the DFT code can call a failure.", "run_times": ["relaxations with a learned potential, and not DFT (69 atoms): 20 s on one shared H100.", "search for poses with the learned potential PET-MAD-S 1.6.0 and D3 (69 atoms): 657 s on 16 vCPUs (AMD EPYC).", "r²SCAN+rVV10 first steps from several poses in the DFT code, 3 runs (69 atoms): 311 to 934 s each on 8 vCPUs (AMD EPYC).", "r²SCAN+rVV10 relaxation (69 atoms): 213 s on 8 vCPUs (AMD EPYC).", "r²SCAN+rVV10 forces at displaced structures, for vibrations, in the DFT code (69 atoms): 3,629 s on 8 vCPUs (AMD EPYC).", "r²SCAN+rVV10 single point (69 atoms): 4,390 s on 16 vCPUs (Intel Xeon).", "r²SCAN+rVV10 single point, 2 runs (69 atoms): 350 to 697 s each on 8 vCPUs (AMD EPYC, Intel Xeon).", "rev-vdW-DF2 relaxation (69 atoms): 130 s on 8 vCPUs (AMD EPYC).", "rev-vdW-DF2 single point (69 atoms): 109 s on 8 vCPUs (AMD EPYC).", "vdW-DF2 relaxation (69 atoms): 317 s on 8 vCPUs (Intel Xeon).", "vdW-DF2 single point (69 atoms): 260 s on 8 vCPUs (Intel Xeon)."]}